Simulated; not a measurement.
{"formula": "Zn5TeSe4", "space_group": "I-4m2", "property": "lattice thermal conductivity", "of": {"temperature_K": 600}, "method": {"name": "the phonons' Boltzmann equation with three-phonon, four-phonon and isotope scattering, and wave-like tunnelling between branches, on forces from r²SCAN", "program": "The DFT code, phono3py 4.13 and FourPhonon 1.3, with our own scripts for the force constants", "known_error": "In our test of r²SCAN near 300 K on 44 crystals that are bonded in three dimensions, it lay typically 13% above single crystals' measured values and 50% above polycrystals', and one in ten was off by a factor of 2."}, "notes": ["Te and Se are ordered here on sites with like surroundings, over which a real sample may mix them at random. The conductivity is the ordered model's. Scattering by disorder is left out, so the disordered alloy's may be several times lower, above all where it mixes unlike masses.", "The conductivity is a mean over directions, for the perfect lattice as it is at 0 K, whether or not that survives to this temperature.", "The force constants were fitted to the forces in 128 randomly displaced supercells, with Born charges found by perturbation theory with r²SCAN.", "The strongest bonds set the cubic forces' share, which says little of a loosely held atom.", "The carriers' medians are weighted by the heat that each mode carries, and that of the free path needn't be the product of the other two. These medians follow whichever modes still carry the heat, so more scattering can raise them.", "Branches are counted from the lowest at each wavevector.", "The phonons' mesh has 1,014 wavevectors, and a listed mode's share of the heat is that of all its equivalent wavevectors together. The modes nearest Γ also stand for the longer waves that the mesh misses, so their shares, and those of the lowest frequencies, depend on the mesh. The four-phonon rates are sampled at random, so the lifetime and share of a mode that is scattered mostly that way can be far off.", "Tunnelling between branches is in the conductivity, and is left out of the shares of the heat and of the medians.", "The grains' walls are taken to scatter every phonon. The values by axis within one grain have the bulk crystal's tunnelling.", "An element's sites are numbered in the order in which the structure lists them.", "Wavevectors q are in the reciprocal axes of the conventional cell.", "The values leave out spin–orbit coupling.", "The remaining notes are on the crystal's structure and ground state.", "The gap in r²SCAN is typically 20 to 30% too narrow, by our tests.", "With spin–orbit coupling a gap in r²SCAN is usually too narrow, so it needn't be nearer the real one than the gap without."], "structure": {"cell": {"a": 4.078, "c": 28.681}, "sites": [["Zn", "2a", 0, 0, 0], ["Zn", "4e", 0, 0, 0.1937], ["Zn", "4e", 0, 0, 0.4033], ["Te", "2c", 0, 0.5, 0.25], ["Se", "4f", 0, 0.5, 0.0483], ["Se", "4f", 0, 0.5, 0.6451]], "relaxed_in": "r²SCAN", "starting_structure": "a calculated one from the Materials Project"}, "values": {"conductivity_W_per_m_K": 5.0, "conductivity_by_axis_W_per_m_K": {"a": 5.5, "b": 5.5, "c": 4.0}, "isotopically_pure_conductivity_W_per_m_K": 5.1, "conductivity_in_100_nm_grains_W_per_m_K": 3.1, "conductivity_by_axis_within_one_100_nm_grain_W_per_m_K": {"a": 3.5, "b": 3.5, "c": 2.2}, "frequency_below_which_heat_is_carried_in_100_nm_grains_cm-1": {"50%": 57, "90%": 111}, "percent_of_heat_by_the_lowest_three_branches_in_100_nm_grains": 45, "lattice_thermal_diffusivity_mm2_per_s": 2.9, "isochoric_heat_capacity_MJ_per_m3_K": 1.72, "heat_carriers": {"median_free_path_nm": 49, "median_speed_km_per_s": 2.1, "median_lifetime_ps": 23, "percent_of_heat_capacity_that_carries_half_the_heat": 1.1}, "frequency_below_which_heat_is_carried_cm-1": {"50%": 40, "90%": 98}, "percent_of_heat_by_frequency_cm-1": {"0 to 20": 13, "20 to 40": 36, "40 to 60": 20, "60 to 80": 13, "80 to 100": 8, "100 to 120": 4, "120 to 140": 1, "over 140": 4}, "percent_of_heat_by_branch": {"1": 23, "2": 18, "3": 20, "4": 5, "5": 5, "6": 4, "7 to 30": 25}, "modes_that_carry_the_most_heat": [{"branch": 3, "at": "q = (1/13, 0, 0)", "equivalent_wavevectors": 4, "frequency_cm-1": 28, "speed_km_per_s": 4.4, "lifetime_ps": 69, "percent_of_heat": 4.1}, {"branch": 3, "at": "q = (1/13, 0, 1/3)", "equivalent_wavevectors": 8, "frequency_cm-1": 35, "speed_km_per_s": 4.5, "lifetime_ps": 36, "percent_of_heat": 3.7}, {"branch": 2, "at": "q = (1/13, 0, 1/3)", "equivalent_wavevectors": 8, "frequency_cm-1": 16, "speed_km_per_s": 2.2, "lifetime_ps": 120, "percent_of_heat": 3.0}, {"branch": 1, "at": "q = (1/13, 0, 1/3)", "equivalent_wavevectors": 8, "frequency_cm-1": 15, "speed_km_per_s": 2.1, "lifetime_ps": 130, "percent_of_heat": 2.7}, {"branch": 1, "at": "q = (1/13, 1/13, 1/3)", "equivalent_wavevectors": 8, "frequency_cm-1": 20, "speed_km_per_s": 2.4, "lifetime_ps": 91, "percent_of_heat": 2.2}, {"branch": 3, "at": "q = (0, 0, 1/3)", "equivalent_wavevectors": 2, "frequency_cm-1": 15, "speed_km_per_s": 4.0, "lifetime_ps": 170, "percent_of_heat": 2.1}, {"branch": 3, "at": "q = (1/13, 1/13, 0)", "equivalent_wavevectors": 4, "frequency_cm-1": 36, "speed_km_per_s": 3.9, "lifetime_ps": 47, "percent_of_heat": 1.7}, {"branch": 2, "at": "q = (1/13, 0, 0)", "equivalent_wavevectors": 4, "frequency_cm-1": 17, "speed_km_per_s": 2.7, "lifetime_ps": 69, "percent_of_heat": 1.6}], "heat_capacity_weighted_anharmonic_linewidth_percent_of_frequency": 2.7, "that_linewidth_without_four_phonon_scattering_percent": 1.3, "cubic_forces_at_classical_thermal_displacements_percent_of_harmonic": 30, "four_phonon_percent_of_heat_carrying_phonons_scattering": 27, "tunnelling_percent_of_conductivity": 5}, "ground_state": {"method": "r²SCAN", "program": "dft", "energy_above_hull_meV_per_atom": 15, "magnetic_order": "none"}, "notes_on_the_results": {"notes": ["The conductivity would be 42% higher without four-phonon scattering, and 2% lower in the relaxation-time approximation.", "Our own correction for the longest sound waves, which phono3py's mesh samples poorly, gives 10% of the conductivity.", "Tunnelling isn't calculated again for the mean values without four-phonon scattering, with one isotope of each element and in grains, but is held at 0.23 W/(m K).", "By the fitted force constants, the lowest optical mode at Γ is 48 cm⁻¹, moving the atoms mostly perpendicular to c, with 46% of its kinetic energy on Zn (28% on Zn2 and 14% on Zn3), 31% on Te and 23% on Se (14% on Se1); and the lowest mode of the waves that double the cell, at the zone-boundary point q = (0, 0, 1), is 29 cm⁻¹, moving the atoms mostly perpendicular to c, with 43% of its kinetic energy on Zn (19% on Zn3 and 13% on Zn2), 36% on Se (18% on Se1 and 18% on Se2) and 20% on Te. Under 40 cm⁻¹ the fit can be off by tens of cm⁻¹, and can hide a weak instability.", "A separate calculation of its harmonic spectrum, by frozen waves, found no imaginary mode at its own wavevectors."]}, "run_times": {"this_property": ["Drawing of randomly displaced supercells: 1 s on 4 vCPUs (AMD EPYC).", "r²SCAN single point, 76 runs: from 10 s (40 atoms, 2×2×2 k-mesh) to 42 s (50 atoms, 18 k-points) on 16 vCPUs (AMD EPYC), summing to 22 min.", "r²SCAN single point, 56 runs: from 24 s (40 atoms, 6 k-points) to 40 s (50 atoms, 4 k-points) on 4 vCPUs (AMD EPYC), summing to 30 min.", "r²SCAN DFPT permittivity and Born charges with their ground state (10 atoms, 81 k-points, 392-point k-mesh for the density and further k-points of its own for the field's response): 61 s on 16 vCPUs (AMD EPYC).", "phono3py and FourPhonon, phonon Boltzmann transport with three-phonon scattering and randomly sampled four-phonon processes, after a fit of force constants to given forces (10 atoms, 1,014 three-phonon q-points): 4.6 min on 16 vCPUs (Intel Xeon).", "Together these used 9.5 vCPU-hours."]}}